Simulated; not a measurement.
{"formula": "PdTe2", "space_group": "P-3m1", "property": "barrier to an atom's migration", "of": {"atom": "Te", "mechanism": "vacancy", "path": "the easiest that leads in all three directions"}, "method": {"name": "r²SCAN+rVV10 in a supercell, on paths from nudged elastic bands in the learned potential PET-MAD", "program": "The DFT code, with UPET 0.3.1 and ASE 3.30 for the paths"}, "notes": ["The barrier is the least energy, above the lowest form of one isolated vacancy, at which the hops that were found join into one network in three directions. The energy to make the vacancy, its binding to other defects, and zero-point motion are left out.", "The supercell has 54 atoms and repeats every 12.2 Å, with the crystal's lattice held. The vacancy is neutral, since the crystal is a metal.", "The potential's own figures and the size corrections come from structures that the learned potential PET-MAD relaxed and DFT didn't. The potential was trained on r²SCAN.", "Each energy has its own size correction, for the strain between the defect and its periodic copies, which the potential finds in a cell of 324 atoms.", "The search follows a limited number of forms and hops, and can miss a lower path.", "Fixed settings of the search for hops, unless a run says otherwise: BFGS relaxes the defect's forms to 0.015 eV/Å or for 150 steps, whichever comes first. Each hop is first relaxed halfway along, in up to 5 of the roomiest ways past the atoms in between. Only hops that may bear on a barrier, and a few more, get a band, by one of those ways. Another way gets one only if its middle lies below that band's top, so a lower way can be missed. A band starts with 5 to 9 images between its ends, and has springs of 1 eV/Å² and the improved tangent. FIRE moves it to 0.3 eV/Å or for 25 steps, and then, with its top image climbing and looser limits for the others, to 0.04 eV/Å or for 80 steps. A band that passes a resting place is split there. A top image that hasn't settled is then moved on its own, by BFGS. A hop is given up if its ends relax to other places, if over 0.12 eV/Å is left on its top image, or if an atom jumps over 2.2 Å between images. In a larger cell BFGS relaxes each form and saddle to 0.01 eV/Å or for 110 steps, with a saddle kept from moving along its band. Any band still running 120 minutes into the search is stopped, and so is any relaxation at 180 minutes.", "Fixed settings of DFT's correction of a hop: it takes up to 10 quasi-Newton steps, which start from the potential's force constants and move no atom over 0.2 Å. They end once the next is predicted to change the energy by under 0.02 eV, or 0.06 after the last that is allowed, and that change is added. A saddle whose first forces reach 0.15 eV/Å (rms) is also tested by a step off it, if any step is left.", "The values leave out spin–orbit coupling."], "caution": "Some of these results are doubtful; see the notes after them.", "structure": {"cell": {"a": 4.052, "c": 5.161}, "sites": [["Pd", "1a", 0, 0, 0], ["Te", "2d", "1/3", "2/3", 0.2658]], "relaxed_in": "r²SCAN+rVV10", "starting_structure": "a measured one from the Crystallography Open Database"}, "values": {"barrier_in_all_three_directions_eV": 1.88, "hops_calculated_in_DFT": [{"between": "two Te sites", "length_Å": 3.61, "saddle_above_the_lowest_form_eV": 1.88}], "neighbours_of_the_moving_atom": {"at_the_limiting_saddle": "2 Pd at 2.52 Å, 1 more Pd at 3.14 Å and 5 Te at 3.19 to 3.72 Å", "nearest_other_atom_there": "Pd at 3.74 Å", "nearest_Pd_there_had_they_not_moved": "2.10 Å", "nearest_Pd_when_it_is_on_its_lattice_site": "3 at 2.71 Å"}, "size_correction_in_the_barrier_eV": 0.01, "by_the_learned_potential_alone": {"barrier_in_all_three_directions_eV": 1.9, "energies_along_the_limiting_hop_without_size_correction_eV": [0.0, 0.21, 0.86, 1.6, 1.89, 1.63, 0.96, 0.29, 0.01], "limiting_hop_bows_by_Å": 0.6}}, "ground_state": {"method": "r²SCAN+rVV10", "program": "dft", "energy_above_hull_meV_per_atom": 0, "magnetic_order": "none"}, "notes_on_the_results": {"notes": ["For the vacancy, DFT's energy is that of a structure which the potential relaxed and DFT didn't, since DFT's forces on it were already small. The path also needs 1 other kind of hop, with a lower saddle, which this calculation left to the potential.", "On the potential's vacancy and saddle, r²SCAN+rVV10 found forces of 0.07 eV/Å (rms). Relaxing the saddle in r²SCAN+rVV10 moved atoms by up to 0.09 Å. That took 1 step for the saddle.", "Of 4 candidate hops, the potential has a finished band for 3. With no correction for the cell's size, it has the limiting hop's top at 1.89 eV. The lowest hops that this calculation left to the potential are one of 3.36 Å, with its top at 0.73 eV; one of 4.05 Å along a, at 1.82 eV. Those with no finished band include one of 5.16 Å along c, whose roughly relaxed middle lies at 3.97 eV.", "The easiest path, which crosses the crystal in the ab plane, takes 0.76 eV, by a calculation that rests partly on structures which only the potential relaxed.", "To the potential this lattice is squeezed, with a mean pressure of 1.7 GPa, which can shift its own values.", "In the supercell the potential has 0.73 eV for the saddle that limits its own easiest path, and on the same structures, with no atom moved, a second potential, PET-OMat, has 0.56 eV."]}, "run_times": {"this_property": ["The learned potential PET-MAD, relaxations and nudged elastic bands for a vacancy's hops, then single points of the smaller cell in PET-OMat (53 atoms, at least 3 paths, minima and saddles relaxed again with 323 atoms): 1.8 min on 16 vCPUs (AMD EPYC).", "The learned potential PET-MAD, finite-difference Hessian to precondition DFT's steps, 2 runs (53 atoms): 32 s each on 4 vCPUs (AMD EPYC).", "r²SCAN+rVV10 single point, 3 runs (53 atoms, 50 k-points): 58 s to 2.6 min each on 16 vCPUs (AMD EPYC), summing to 6.0 min.", "Together these used 2.2 vCPU-hours."]}}